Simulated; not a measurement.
{"formula": "TiIr5Al4", "space_group": "P4/mmm", "property": "optical response and colour of a metal", "method": {"name": "r²SCAN", "program": "dft", "known_error": "In our tests on 21 metals, its reflectance near 633 nm missed the measured one by 4 percentage points in the median, but by 19 to 28 in copper, TiN and AuAl₂, and in an earlier test by 38 in VN."}, "notes": ["The spectrum is that of independent particles, without local fields or spin–orbit coupling. The free electrons' damping isn't calculated, but taken as 0.1 eV. The transitions between bands are smeared by 0.1 eV, and their lifetimes, which would smooth peaks and dips, are left out.", "A reflectance is a flat surface's at normal incidence, and the colour is that of its mirror reflection in daylight. They and ε are means over polarisations. The film is free-standing and has that mean ε, and the sunlight is AM1.5G. The sphere is far smaller than the wavelength, and a value for a range is a mean over photon energy. The dip is the lowest clear local minimum from 390 to 750 nm, and its place is only rough.", "The lowest plasmon is taken as the first energy at which ε₁ rises through zero with an ε₂ under 2, or under 5 if that zero is sharp."], "structure": {"cell": {"a": 2.946, "c": 15.819}, "sites": [["Ti", "1a", 0, 0, 0], ["Ir", "1d", 0.5, 0.5, 0.5], ["Ir", "2h", 0.5, 0.5, 0.1123], ["Ir", "2h", 0.5, 0.5, 0.3086], ["Al", "2g", 0, 0, 0.2084], ["Al", "2g", 0, 0, 0.4033]], "relaxed_in": "r²SCAN", "starting_structure": "a calculated one from the Open Quantum Materials Database"}, "values": {"unscreened_plasma_energy_of_free_electrons_eV": 4.74, "least_unscreened_plasma_energy_over_polarisations_eV": 4.62, "polarisation_of_plasmon_and_onset": "none, as they are those of the mean ε", "lowest_plasmon_eV": null, "interband_onset_eV": null, "reflectance_percent": {"450 nm": 45, "550 nm": 43, "633 nm": 46, "650 nm": 47}, "permittivity_at_633_nm": {"ε1": 4.9, "ε2": 14}, "dip_in_reflectance": {"wavelength_nm": 390, "reflectance_percent": 42}, "interband_ε2": {"0.5 eV": 53, "0.75 eV": 21, "1 eV": 17, "1.25 eV": 23, "1.5 eV": 17, "2 eV": 14, "3 eV": 14, "5 eV": 10}, "colour_CIELAB": {"L*": 72, "a*": 3, "b*": -1, "C*": 4}, "sunlight_absorbed_by_an_opaque_piece_percent": 47, "daylight_through_a_10_nm_film_percent": 30, "width_of_hyperbolic_range_eV": 0.0, "absorption_of_a_small_sphere_in_water_um2_per_um3": {"400 to 700 nm": 14, "700 to 1350 nm": 6.2}, "mean_interband_ε2_from_800_to_2500_nm": 23}, "ground_state": {"method": "r²SCAN", "program": "dft", "energy_above_hull_meV_per_atom": 15, "magnetic_order": "none"}, "notes_on_the_results": {"notes": ["The free electrons' plasma energy is 4.74 eV (4.8 across c and 4.6 along c). The mean ε₁ first rises through zero at 1.09 eV, but with an ε₂ of 20 that is too damped to count as a plasmon. The mean ε has no plasmon up to 24 eV.", "Up to 8 eV, the mean ε₂ of the transitions between bands has a local peak of 23 at 1.3 eV. It is already over 1 at 0.3 eV, the lowest energy that is looked at, so no onset is given.", "At 633 nm, by axis, ε is 8.7 + 16i across c and −2.5 + 10i along c. Depending on the polarisation, it reflects 45% across c and 48% along c, a contrast of 4 points by the unrounded values.", "The absorption of a small sphere of it in water has no strong, clear peak between 0.5 and 5 eV, but rises to 52 μm² per μm³ by 5 eV. The sphere's plasmon needs ε₁ near −3.5 and a small ε₂.", "From 1.06 eV to 2.12 eV, ε₁ is negative for one polarisation and positive for another, and that is the widest of several such stretches. But to count as hyperbolic it has to be larger in size than ε₂ in both, and no such range is 0.05 eV wide. Within that stretch it comes nearest at 1.34 eV, where ε is 8.5 + 17i across c and −20 + 38i along c."]}, "run_times": {"this_property": ["r²SCAN single point with independent-particle optics (10 atoms, 484 k-points, 242-point k-mesh for the optics, 130 bands, k·p interpolation between the k-points): 84 s on 4 vCPUs (AMD EPYC)."]}}